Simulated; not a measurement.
{"formula": "Sr3Pt2Sn3", "space_group": "C2/m", "property": "Mössbauer parameters", "of": {"nucleus": "119Sn"}, "method": {"name": "r²SCAN", "program": "dft", "known_error": "In our tests its isomer shifts missed 27 measured ones by 0.12 mm/s on average, and its splittings were typically a quarter off, and too large for tin(II)."}, "notes": ["The parameters are for atoms at rest. Velocities are for the γ ray of 23.87 keV. The splitting has the sign of eQVzz, for the excited level's tabulated quadrupole moment Q of −132 mb (Stone, IAEA, INDC(NDS)-0833, 2021). A site's number counts its element's sites in the structure's order.", "The isomer shift is against CaSnO₃ or SnO₂, from the density at the nucleus by a straight line that is fitted to the measured shifts of 27 sites. How well it ranks similar crystals hasn't been tested.", "Spin–orbit coupling is left out, which can move the gradients at and beside Pt and Sn. In our tests it moved some heavy elements' by next to nothing, and Bi's in Bi₂Se₃ by over half.", "Where the asymmetry is near 1, the signs and Vzz's axis say little."], "values": {"sites": {"Sn1": {"isomer_shift_mm_per_s": 2.35, "quadrupole_splitting_mm_per_s": 2.01, "Vzz_1e21_V_per_m2": -21.9, "asymmetry": 0.81, "Vzz_axis": "along b"}, "Sn2": {"isomer_shift_mm_per_s": 1.9, "quadrupole_splitting_mm_per_s": -1.51, "Vzz_1e21_V_per_m2": 16.6, "asymmetry": 0.79, "Vzz_axis": "along c"}}, "mean_isomer_shift_mm_per_s": 2.05}, "structure": {"cell": {"a": 17.539, "b": 4.649, "c": 5.689, "beta": 101.96}, "sites": [["Sr", "2a", 0, 0, 0], ["Sr", "4i", 0.1581, 0, 0.5702], ["Pt", "4i", 0.217, 0, 0.0964], ["Sn", "2d", 0, 0.5, 0.5], ["Sn", "4i", 0.3569, 0, 0.9392]], "relaxed_in": "r²SCAN", "starting_structure": "a calculated one from the Alexandria database"}, "ground_state": {"method": "r²SCAN", "program": "dft", "energy_above_hull_meV_per_atom": 80, "magnetic_order": "none"}, "notes_on_the_results": {"notes": ["By Löwdin's projections, Sn1's valence shell holds 1.49 s and 2.81 p electrons, of which the p orbital along the axis of Vzz holds 1.13 electrons, and the two across it 0.84 each on average; Sn2's valence shell holds 1.37 s and 2.86 p electrons, of which the p orbital along the axis of Vzz holds 0.88 electrons, and the two across it 0.99 each on average. These counts move charge from anions to cations, so they compare only between sites with like neighbours, and to about 0.03 electron. In our tests such counts followed large changes of a gradient, but not always those of about 10%. In a few test crystals an s electron was worth about +3.6 mm/s of shift, and a p electron −0.4.", "The remaining notes are on the crystal's structure and ground state.", "Another structure of this formula, one from Alexandria in space group Cmcm, lies 55 meV per atom below the crystal."]}, "run_times": {"this_property": ["r²SCAN single point with electric field gradients, 2 runs (8 atoms): 18 s (1,875 k-points) and 21 s (972 k-points) on 16 vCPUs (AMD EPYC).", "r²SCAN single point (8 atoms, 405 k-points): 27 s on 16 vCPUs (Intel Xeon).", "Together these used 18 vCPU-minutes."]}}